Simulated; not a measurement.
{"formula": "La2PdO4", "space_group": "P4/ncc", "property": "electric field gradients and quadrupole couplings", "method": {"name": "r²SCAN", "program": "dft", "known_error": "In our tests on 74 crystals, 83 quadrupole couplings of various elements lay typically 10% from the measured ones, and within 25% four times in five, though small ones can be far off."}, "notes": ["The gradients are for atoms at rest. Vzz is the tensor's principal value of largest size. A coupling is the size of eQVzz/h, for the isotope's tabulated quadrupole moment Q (Stone, IAEA, INDC(NDS)-0833, 2021).", "The remaining notes are on the crystal's structure and ground state.", "In our tests on compounds of Rh, Ir, Pd, Pt or Au with oxygen or a halogen, the gap in r²SCAN was typically 30 to 50% narrower than HSE06's, which may itself be too wide."], "caution": "The crystal's structure or ground state is in some doubt; see the notes after the results.", "structure": {"origin_choice": 2, "cell": {"a": 8.177, "c": 6.742}, "sites": [["La", "8f", 0.0708, 0.9292, 0.25], ["Pd", "4c", 0.25, 0.25, 0.062], ["O", "16g", 0.0091, 0.1796, 0.0735]], "relaxed_in": "r²SCAN", "starting_structure": "a calculated one from the Open Quantum Materials Database"}, "values": {"sites": {"La": {"Vzz_1e21_V_per_m2": -24.1, "asymmetry": 0.79, "Vzz_axis": "at 50° to its shortest bond (to O)", "isotope": "139La", "quadrupole_coupling_size_MHz": 120, "highest_NQR_line_MHz": 24.1}, "Pd": {"Vzz_1e21_V_per_m2": null}, "O": {"Vzz_1e21_V_per_m2": 9.6, "asymmetry": 0.09, "isotope": "17O", "quadrupole_coupling_size_MHz": 5.94, "highest_NQR_line_MHz": 1.78}}}, "ground_state": {"method": "r²SCAN", "program": "dft", "energy_above_hull_meV_per_atom": 38, "magnetic_order": "none"}, "notes_on_the_results": {"notes": ["In 10²¹ V/m², Vzz comes out as −11.4 (asymmetry 0.00) at Pd. That isn't given as a value, since it's what is left of large parts that cancel, on which our codes have disagreed.", "The remaining notes are on the crystal's structure and ground state.", "Another structure of this formula, one from Alexandria in space group Cmce, lies 13 meV per atom below the crystal."]}, "run_times": {"this_property": ["r²SCAN single point with electric field gradients (28 atoms, 96 k-points): 78 s on 4 vCPUs (Intel Xeon)."]}}